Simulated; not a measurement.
{"formula": "CaTi2O5", "space_group": "Pbam", "property": "point defect", "of": {"defect": "interstitial Ti"}, "method": {"name": "HSE06 supercell at one k-point, with the atoms held where r²SCAN left them after a search in PBEsol, and corrected for its size", "program": "VASP 6.6.1, with our DFT code for the band gap and the permittivities, and pydefect 0.10.1 for the correction"}, "notes": ["Charges from +4 to +2 were calculated, in a supercell of 64 atoms whose images lie 9.6 Å apart. There, at one mean-value k-point, away from Γ, VASP relaxed eight defect structures with PBEsol, and then, with r²SCAN, the best at each charge that the defect held. A relaxation stops, often at its first step in the second functional, once it is predicted to gain under 4 meV more in the first or 8 meV in the second, and that gain is counted. One that runs out of steps may have up to 50 meV left. The size correction (after Kumagai and Oba) uses a static permittivity of 15 to 44 by axis.", "Where Ti has a partly filled d or f shell, its levels are less sure, since its structures and spins come from semilocal functionals, and a hybrid too can misplace such a shell.", "Each charge's spin was chosen at a k-point that splits degenerate levels, and in PBEsol unless another came close there, so a higher one may be the true one. Only its likeliest places were calculated, so a lower one may have been missed. Only the nearest neighbours are listed, so longer bonds may be left out.", "In such a compound of Ti, HSE06's gap may be too wide as well as too narrow, and the levels' depths err with it.", "The remaining notes are on the crystal's structure and ground state.", "In a wide-gap oxide of Ti, V, Nb, Ta, Mo or W, the gap in r²SCAN is typically 0 to 15% below the measured edge of absorption, by our tests."], "caution": "Some of these results are doubtful; see the notes after them.", "structure": {"cell": {"a": 7.559, "b": 8.531, "c": 5.854}, "sites": [["Ca", "4g", 0.1362, 0.3353, 0], ["Ti", "4e", 0, 0, 0.2407], ["Ti", "4h", 0.1152, 0.6424, 0.5], ["O", "4f", 0, 0.5, 0.2871], ["O", "4g", 0.1566, 0.0564, 0], ["O", "4h", 0.1585, 0.0742, 0.5], ["O", "8i", 0.1046, 0.7946, 0.2606]], "relaxed_in": "r²SCAN", "starting_structure": "a guess, made by putting other elements into another crystal's structure, and relaxing or resizing it with learned potentials"}, "values": {"host_band_gap_eV": 4.29, "stable_charges": null, "transition_levels": [{"charges": "+4/+3", "above_valence_band_eV": 2.68, "below_conduction_band_eV": 1.61}, {"charges": "+3/+2", "above_valence_band_eV": 3.39, "below_conduction_band_eV": 0.9}, {"charges": "+2/+1", "above_valence_band_eV": null, "below_conduction_band_eV": null}, {"charges": "+1/0", "above_valence_band_eV": null, "below_conduction_band_eV": null}]}, "ground_state": {"method": "r²SCAN", "program": "our DFT code", "energy_above_hull_meV_per_atom": 0, "magnetic_order": "none"}, "notes_on_the_results": {"notes": ["VASP then ran HSE06 on three of the defect's structures and on the perfect cell, with the atoms held. Those are the states that were stable in r²SCAN or might become so, with any other spin that lay lowest in PBEsol but that neither of the two could hold, and the hybrid hasn't tested any other charge. The valence-band top is the perfect cell's highest level, moved by r²SCAN's step from its k-point to the true top, and the gap of 4.3 eV is HSE06's by our DFT code.", "As the Fermi level rises through the gap, the defect's charge seems to go from +4 to +3, then +2, then +1, then 0. (+4/+3) lies 2.68 eV above the valence-band top and 1.61 eV below the conduction-band bottom. (+3/+2) lies 3.39 eV above the valence-band top and 0.90 eV below the conduction-band bottom. (+2/+1) isn't settled: at a charge of +1, its electron might trap itself in so polar a crystal, and no distortion that would trap it was calculated. (+1/0) isn't settled: at a charge of +1, its electron might trap itself in so polar a crystal, and no distortion that would trap it was calculated. It isn't known whether the defect can turn negative.", "Counting from the valence-band top, the study from r²SCAN's energies, in the same gap, has (+4/+3) at 2.82 eV; (+3/+2) at 3.22 eV; (+2/+1) not settled; (+1/0) not settled. Not all of that study's levels are settled.", "At a charge of +4, it has 5 O at 1.79 to 1.96 Å. At a charge of +3, with one unpaired electron and 66% of the atoms' spin on one Ti, it has 6 O at 1.93 to 2.26 Å. At a charge of +2, it has 6 O at 1.96 to 2.26 Å."], "on_the_method": {"known_error": "This sort of defect wasn't checked systematically, but donors' levels deeper than 0.1 eV were 0.3 eV from measured ones on average, and anion vacancies' 0.5 eV."}}, "run_times": {"this_property": ["Our DFT code, r²SCAN single point (32 atoms, 24 k-points): 18 s on 4 vCPUs (AMD EPYC).", "Our DFT code, HSE06 single point with band energies (32 atoms, 16 k-points, bands at 4 k-points): 3.1 min on 16 vCPUs (AMD EPYC).", "Our DFT code, r²SCAN single point with band energies (32 atoms, 54 k-points, bands at 4 k-points): 24 s on 4 vCPUs (AMD EPYC).", "Our DFT code, r²SCAN DFPT Γ-point phonons, permittivity and Born charges with their ground state (32 atoms, 24 k-points, further k-points of its own for the field's response): 92 s on 16 vCPUs (AMD EPYC).", "pydefect, finite-size charge corrections, 14 runs: 2 to 3 s each on 4 vCPUs, summing to 33 s.", "Its runs, timed or not, include those on the perfect crystal, and the semilocal search for the defect's structures."]}}